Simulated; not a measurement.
{"formula": "Hg2IBr", "space_group": "I4mm", "property": "relaxed structure and formation energy", "method": {"name": "r²SCAN+rVV10", "program": "dft", "known_error": "On crystals of molecules or chains in our tests, it missed measured formation enthalpies by 0.07 eV per atom and volumes by 3% on average. Its competing phases and elements may have used any of our builds. Put on one zero, their energies agreed within 0.13 meV per atom in nine of ten, but about one magnetic run in fifty ended in another state."}, "notes": ["A learned potential took the relaxation's first steps, and DFT finished it. No distortion of lower symmetry was looked for, except any that an order of spins or orbitals brings, so the crystal may be unstable against one.", "The values with spin–orbit coupling rest on a further run, with no atom moved. All the others leave it out.", "The hull is built from a list of measured and predicted phases of these elements, in the same method. Most of those were relaxed by a learned potential and then loosely by DFT, which in a few left the potential's cell as it was.", "The cohesive energy is relative to free atoms, and not to free molecules.", "A label such as Hg1 counts that element's sites, in the structure's order.", "Our list of phases has no other structure of this formula, so none was compared.", "With spin–orbit coupling a gap in r²SCAN+rVV10 is usually too narrow, so it needn't be nearer the real one than the gap without."], "caution": "Some of these results are doubtful; see the notes after them.", "structure": {"cell": {"a": 4.766, "c": 11.489}, "sites": [["Hg", "2a", 0, 0, 0], ["Hg", "2a", 0, 0, 0.2259], ["I", "2a", 0, 0, 0.4644], ["Br", "2a", 0, 0, 0.7732]], "relaxed_in": "r²SCAN+rVV10", "before_relaxation": {"source": "a calculated one from the Open Quantum Materials Database", "space_group": "I4mm", "cell": {"a": 4.919, "c": 11.574}, "sites": [["Hg", "2a", 0, 0, 0], ["Hg", "2a", 0, 0, 0.2289], ["I", "2a", 0, 0, 0.4678], ["Br", "2a", 0, 0, 0.7734]]}}, "values": {"formation_energy_eV_per_atom": -0.389, "energy_above_hull_meV_per_atom": 4, "cohesive_energy_eV_per_atom": 1.49, "band_gap_eV": 1.87, "gap_is_direct": false, "least_direct_gap_eV": 2.56, "density_g_per_cm3": 7.74, "volume_Å3_per_atom": 32.62, "magnetic_order": "none", "formation_energy_with_spin_orbit_eV_per_atom": -0.38, "band_gap_with_spin_orbit_eV": 1.75, "least_direct_gap_with_spin_orbit_eV": 2.4, "dimensions_of_bonding": 0, "is_polar": true, "nearest_neighbours_Å": {"Hg–Hg": 2.6, "Hg–Br": 2.61, "Hg–I": 2.74}, "neighbours": {"Hg1": "1 Hg at 2.60 Å, 1 Br at 2.61 Å (Hg–Hg–Br 180°) and 4 I at 3.39 Å", "Hg2": "1 Hg at 2.60 Å, 1 I at 2.74 Å (Hg–Hg–I 180°) and 4 Br at 3.41 Å", "I": "5 Hg (1 at 2.74 and 4 at 3.39 Å)", "Br": "5 Hg (1 at 2.61 and 4 at 3.41 Å)"}, "lowest_mixture_of_other_formulas": [{"formula": "HgBr", "space_group": "I4/mmm", "share_of_atoms": 0.5, "formation_energy_eV_per_atom": -0.492, "structure_is_from": "the Materials Project"}, {"formula": "HgI", "space_group": "I4/mmm", "share_of_atoms": 0.5, "formation_energy_eV_per_atom": -0.295, "structure_is_from": "the Materials Project"}], "energy_above_that_mixture_meV_per_atom": 4}, "notes_on_the_results": {"notes": ["Through its 4 I and 1 Br, Hg1 shares edges with 8 Hg, and corners with 4 Hg (Hg–I–Hg 166°). Through its 1 I and 4 Br, Hg2 shares edges with 8 Hg, and corners with 4 Hg (Hg–Br–Hg 162°).", "The strongest bonds, judged by their lengths, form separate Hg₂IBr groups, and the shortest contact between those is Hg–I at 3.39 Å.", "The formation energy is relative to solid Hg, solid I₂ and solid Br₂.", "No moments survive from a start with parallel spins.", "The band gap is indirect, from a point near k = (0.46, 0, 0) to a point near k = (0.01, 0, 0.61). The least direct gap lies at a point near k = (0.08, 0.07, 0.63). Here k is in the reciprocal axes of the conventional cell.", "In our tests on crystals of molecules, so narrow a gap in r²SCAN+rVV10 was typically 25 to 40% narrower than HSE06's, which may itself be too narrow."]}, "run_times": {"relaxation_and_ground_state": ["The learned potential PET-MAD, first guess at the structure, which DFT may not use (4 atoms): 14 s on 4 vCPUs (AMD EPYC).", "r²SCAN+rVV10 single point, 2 runs (4 atoms, 75 k-points): 8 s and 12 s (spin-polarised) on 4 vCPUs (Intel Xeon).", "r²SCAN+rVV10 relaxation, 2 runs (4 atoms): 17 s (75 k-points, 6 steps) and 25 s (288 k-points, 5 steps) on 4 vCPUs (Intel Xeon).", "r²SCAN+rVV10 single point with band energies, 5 runs (4 atoms, 75 k-points): from 9 s (bands at 17 k-points) to 14 s (bands at 56 k-points) on 4 vCPUs (Intel Xeon), summing to 53 s.", "r²SCAN+rVV10+SOC single point with band energies (4 atoms, 75 k-points, bands at 12 k-points): 18 s on 4 vCPUs (Intel Xeon).", "r²SCAN+rVV10+SOC single point with band energies (4 atoms, 75 k-points, with a search for the band edges over many further k-points): 9 s on 16 vCPUs (Intel Xeon).", "Together these used 12 vCPU-minutes."]}}